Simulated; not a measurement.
{"formula": "MoS2", "space_group": "P6_3/mmc", "property": "a dopant's or impurity's charge states, levels and formation energy", "of": {"defect": "Na on Mo's site"}, "series": ["Guests on Mo's site in MoS2 (P6_3/mmc)", "Na on Mo's site in different crystals"], "results": {"r²SCAN+rVV10": {"method": {"name": "r²SCAN+rVV10 supercell at one k-point, searched from several starting structures in PBEsol, corrected for its size, and set against HSE06's band edges, with the energies of the states that are stable or nearly so from a larger supercell of 114 atoms at four k-points", "program": "VASP 6.6.1 for the supercells and the alignment of the band edges, and our DFT code for the host's permittivities, gap in HSE06 and competing phases, with our own scripts for the search, the relaxations and the size correction", "known_error": "As it's run here, against 16 measured levels of s and p elements on a site (12 in Si or Ge), this method was 0.09 eV off on average, or 7% of the gap (34% at worst), where guessing mid-gap is 31% off. That passed our mark. It gave no value for 2 more. The tests of the method as it's run here weren't blind: the calculation, and our rules for which values count, were refined after results on those cases had been seen, though nothing was fitted to them. Formation energies were checked only for 8 interstitial 3d metals in Si, and were 0.43 eV (16%) from measured ones on average, and mostly too low.", "formation_energies": "They are VASP's, all raised by 0.05 eV, which is our DFT code's difference from it on single points at a charge of −1, each with its own elements. That is because VASP's PAW files here are lighter."}, "values": {"host_band_gap_in_HSE06_eV": 1.48, "stable_charges": [0, -1, -2, -3], "further_charges_may_be_stable": true, "transition_levels": [{"charges": "0/-1", "above_valence_band_eV": 0.23, "below_conduction_band_eV": 1.25}, {"charges": "-1/-2", "above_valence_band_eV": 0.81, "below_conduction_band_eV": 0.67}, {"charges": "-2/-3", "above_valence_band_eV": 1.22, "below_conduction_band_eV": 0.26}], "formation_energy_with_fermi_level_at_valence_band_top_eV": {"0": 4.71, "-1": 4.94, "-2": 5.75, "-3": 6.97}, "formation_energy_with_fermi_level_in_mid_gap_eV": 4.21, "growth_for_these_energies": {"favours_the_defect": "most", "chemical_potentials_from_elements_at_0_K_eV": {"Na": -1.89, "Mo": -2.72}, "in_equilibrium_with": ["solid NaS₂ from the Materials Project"]}, "unpaired_electrons": {"0": 1, "-1": null, "-2": null, "-3": 0}, "capture_of_a_carrier": {"check_of_the_relaxation_energy": {"method": "r²SCAN+rVV10 in VASP, on its own structures, corrected for each cell's size", "in_the_first_supercell_at_one_k_point_eV": 0.05, "in_114_atoms_with_four_k_points_eV": 0.04}, "charge_before": -2, "captures": "hole", "zero_phonon_line_eV": 0.8, "relaxation_energy_eV": 0.05, "mean_phonon_energy_meV": null, "huang_rhys_factor": null, "classical_barrier_to_nonradiative_capture_eV": null, "emission_peak_if_radiative_eV": 0.76, "emission_width_at_300_K_eV": 0.12}}, "bader_charges": {"method": "Bader's partition of r²SCAN+rVV10's density in our DFT code, on VASP's structures and spins, in units of e. They are usually much smaller than formal charges.", "by_the_cell's_charge": {"0": {"guest": 0.81, "atom_that_it_replaces": 1.32, "nearest_neighbours": [{"element": "S", "count": 6, "mean_charge": -0.67, "in_the_perfect_crystal": -0.66}]}, "−1": {"guest": 0.81, "atom_that_it_replaces": 1.32, "nearest_neighbours": [{"element": "S", "count": 6, "mean_charge": -0.71, "in_the_perfect_crystal": -0.66}]}, "−2": {"guest": 0.81, "atom_that_it_replaces": 1.32, "nearest_neighbours": [{"element": "S", "count": 6, "mean_charge": -0.75, "in_the_perfect_crystal": -0.66}]}, "−3": {"guest": 0.81, "atom_that_it_replaces": 1.32, "nearest_neighbours": [{"element": "S", "count": 6, "mean_charge": -0.78, "in_the_perfect_crystal": -0.66}]}}}, "second_code": {"method": "Our DFT code repeated the stable states in r²SCAN+rVV10 as single points on VASP's structures and spins, with its own PAW files and its own energies of the elements. It then searched each for a lower electronic state, with the spin free and the atoms held. The structures, the band edges, any change in a larger supercell and any hydrogen-like estimate are taken from the first calculation, so those aren't checked.", "levels_above_valence_band": {"(0/−1)": {"VASP_eV": 0.23, "dft_eV": 0.22, "difference_as_percent_of_the_gap": -0.7}, "(−1/−2)": {"VASP_eV": 0.81, "dft_eV": 0.79, "difference_as_percent_of_the_gap": -1.2}, "(−2/−3)": {"VASP_eV": 1.22, "dft_eV": 1.2, "difference_as_percent_of_the_gap": -1.7}}, "formation_energy_from_the_elements_in_mid_gap": {"VASP_eV": 4.99, "dft_eV": 5.03, "difference_as_percent": 0.9}, "search_by_charge": {"0": "It found no state more than 0.05 eV lower.", "−1": "It found no state more than 0.05 eV lower.", "−2": "It found no state more than 0.05 eV lower.", "−3": "It found no state more than 0.05 eV lower."}}, "g0w0": {"method": "Our DFT code ran G₀W₀ from r²SCAN, without spin–orbit coupling, on the host's own cell, with a k-mesh of 5×5×2, and on the defect's closed shells, with the supercell's 54 sites and one k-point. A closed shell's quasiparticle gives the level with the atoms held, and our own code corrects that for the cell's size, taking its charge as a point. It also adds the change that treating the layers as dielectric slabs makes to r²SCAN+rVV10's level in that cell. VASP's energy of the relaxation that follows is added where an electron leaves, and subtracted where one arrives. A level that takes several electrons at once is the mean of its steps. These levels weren't converged in the cell's size or checked against measurements, and a d or f level can depend strongly on the functional from which G₀W₀ starts.", "host's_gap_eV": 1.41, "levels": {"(−2/−3)": {"r²SCAN+rVV10's_level_as_percent_of_HSE06's_gap": 83, "doubt": "Our DFT code warned of this quasiparticle, or it mixes several of r²SCAN's orbitals.", "G₀W₀'s_level_above_its_valence_band_eV": 1.32, "as_percent_of_its_gap": 93, "steps": [{"from_charge": -3, "to_charge": -2, "G₀W₀'s_level_with_the_atoms_held_eV": 1.4, "r²SCAN+rVV10's_relaxation_energy_eV": 0.04, "change_in_a_larger_supercell_eV": -0.12}]}}}}, "HSE06": {"method": {"name": "HSE06 supercell at one k-point, with the atoms relaxed from where r²SCAN+rVV10 left them after a search in PBEsol, and corrected for its size, with r²SCAN+rVV10's changes of energy in a larger supercell of 114 atoms at four k-points", "program": "Our DFT code, after the semilocal runs in VASP 6.6.1, with our own scripts for the search, the relaxations and the size correction", "known_error": "As it's run here, against 18 measured levels of s and p elements on a site (13 in Si or Ge), this method was 0.08 eV off on average, or 9% of the gap (36% at worst), and mostly too high, where guessing mid-gap is 32% off. That passed our mark. The tests of the method as it's run here weren't blind: the calculation, and our rules for which values count, were refined after results on those cases had been seen, though nothing was fitted to them."}, "values": {"host_band_gap_eV": 1.35, "stable_charges": [0, -1, -2, -3], "further_charges_may_be_stable": true, "transition_levels": [{"charges": "0/-1", "above_valence_band_eV": 0.06, "below_conduction_band_eV": 1.29}, {"charges": "-1/-2", "above_valence_band_eV": 0.65, "below_conduction_band_eV": 0.7}, {"charges": "-2/-3", "above_valence_band_eV": 1.08, "below_conduction_band_eV": 0.27}], "capture_of_a_carrier": {"check_of_the_relaxation_energy": {"method": "r²SCAN+rVV10 in VASP, on its own structures, corrected for each cell's size", "in_the_first_supercell_at_one_k_point_eV": 0.04, "in_114_atoms_with_four_k_points_eV": 0.02}, "charge_before": -1, "captures": "electron", "zero_phonon_line_eV": 0.7, "relaxation_energy_eV": 0.02, "mean_phonon_energy_meV": null, "huang_rhys_factor": null, "classical_barrier_to_nonradiative_capture_eV": null, "emission_peak_if_radiative_eV": 0.68, "emission_width_at_300_K_eV": 0.08}}}, "DD-RSH-CAM": {"method": {"name": "DD-RSH-CAM supercell at one k-point, with the atoms relaxed from where r²SCAN+rVV10 left them after a search in PBEsol, and corrected for its size, with r²SCAN+rVV10's changes of energy in a larger supercell of 114 atoms at four k-points", "program": "Our DFT code, after the semilocal runs in VASP 6.6.1, with our own scripts for the search, the relaxations and the size correction", "known_error": "As it's run here, against 16 measured levels of s and p elements on a site (13 in Si or Ge), this method was 0.10 eV off on average, or 10% of the gap (42% at worst), and mostly too high, where guessing mid-gap is 31% off. That passed our mark. It gave no value for 2 more. The tests of the method as it's run here weren't blind: the calculation, and our rules for which values count, were refined after results on those cases had been seen, though nothing was fitted to them."}, "values": {"host_band_gap_eV": 1.38, "stable_charges": [0, -1, -2, -3], "further_charges_may_be_stable": true, "transition_levels": [{"charges": "0/-1", "above_valence_band_eV": 0.08, "below_conduction_band_eV": 1.29}, {"charges": "-1/-2", "above_valence_band_eV": 0.68, "below_conduction_band_eV": 0.7}, {"charges": "-2/-3", "above_valence_band_eV": 1.1, "below_conduction_band_eV": 0.28}], "capture_of_a_carrier": {"check_of_the_relaxation_energy": {"method": "r²SCAN+rVV10 in VASP, on its own structures, corrected for each cell's size", "in_the_first_supercell_at_one_k_point_eV": 0.04, "in_114_atoms_with_four_k_points_eV": 0.02}, "charge_before": -1, "captures": "electron", "zero_phonon_line_eV": 0.7, "relaxation_energy_eV": 0.02, "mean_phonon_energy_meV": null, "huang_rhys_factor": null, "classical_barrier_to_nonradiative_capture_eV": null, "emission_peak_if_radiative_eV": 0.68, "emission_width_at_300_K_eV": 0.08}}}}, "agreement": "The functionals r²SCAN+rVV10, HSE06 and DD-RSH-CAM agree that this defect can turn negative (an acceptor level), and that it is stable at a charge of 0, −1, −2 and −3. A level counts here however deep it is, and needn't dope the crystal. Further charges may be stable in each. Of the levels that can be compared, (0/−1) differs most: r²SCAN+rVV10, HSE06 and DD-RSH-CAM put it 16%, 4% and 6% of the way up their gaps, and differ by 12% of the gap. These results aren't independent: the hybrids start from r²SCAN+rVV10's structures and spins, or from each other's, and try no other charge, and r²SCAN+rVV10 takes HSE06's band edges.", "formation_energy_from_the_elements_in_mid_gap": {"about": "The guest comes from its element at 0 K, and any atom that it replaces returns to its own, so no compound limits their chemical potentials. The Fermi level is in the middle of HSE06's gap, and each method has its own lowest charge there. The elements have r²SCAN's structures and magnetic orders in each method, but for weak moments and moves worth under 0.05 eV, and any change that r²SCAN found in a larger supercell is added in each. Unless it's noted otherwise, the r²SCAN and rev-vdW-DF2 values are VASP's, shifted by our DFT code's difference from it on single points in r²SCAN. The HSE06 value comes from the same code and supercells as its levels, with no dispersion forces. The rev-vdW-DF2 value comes from single points in VASP on r²SCAN's structures and spins, at each charge within 0.5 eV of the lowest in r²SCAN. HSE06's and rev-vdW-DF2's formation energies haven't been checked against measurements. The charge in mid-gap is −1 in r²SCAN+rVV10, −2 in HSE06, −1 in rev-vdW-DF2. HSE06's value rests on elemental Mo, and a hybrid is poorly suited to a metal with partly filled d bands.", "r²SCAN+rVV10": {"program": "VASP, shifted towards our DFT code", "charge": -1, "energy_eV": 5.03}, "HSE06": {"program": "our DFT code", "charge": -2, "energy_eV": 5.57, "by_charge_with_fermi_level_at_valence_band_top_eV": {"0": 6.21, "−1": 6.27, "−2": 6.92, "−3": 7.99}}, "rev-vdW-DF2": {"program": "VASP, shifted towards our DFT code", "charge": -1, "energy_eV": 5.04}, "agreement": {"on_the_sign": "they agree", "spread_eV": 0.54, "spread_as_percent_of_the_mean_size": 10}}, "explaining_quantities": {"about": "These are for the first supercell, and the charges that came out stable, except those whose energy is only an estimate. Each functional relaxes from the last one's structure, and stops once it's predicted to gain under 8 meV more (16 in r²SCAN, after its first step), so distances may be a few hundredths of an Å off its own minimum, or still the last one's. One k-point can split bonds that should be equal, by as much as 6% for a soft centre in a narrow gap, and so a splitting of that size doesn't show a real distortion. A guest's move off its site may be false too. Orbitals are Kohn–Sham ones at the supercell's one k-point, which misses the band edges, and count from that functional's own valence-band top with no correction for the cell's charge, so they aren't transition levels. The nearest atoms needn't all be bonded.", "host_band_edges_on_r²SCAN+rVV10's_structure_with_the_mean_potentials_aligned": {"r²SCAN+rVV10": {"valence_band_top_eV": 0.0, "conduction_band_bottom_eV": 1.02}, "HSE06": {"valence_band_top_eV": -0.29, "conduction_band_bottom_eV": 1.19}}, "host_static_permittivity_in_r²SCAN_principal_values": [5.8, 14.8, 14.8], "r²SCAN+rVV10": {"moments_and_shares": "within VASP's atomic spheres", "nearest_atoms_of_the_replaced_atom_Å": {"S": [2.4, 2.4, 2.4, 2.4, 2.4, 2.41]}, "by_charge": {"0": {"nearest_atoms_Å": {"S": [2.54, 2.55, 2.57, 2.57, 2.58, 2.59], "Mo": [3.17, 3.17]}, "guest_off_its_site_Å": 0.04, "largest_move_of_a_host_atom_Å": 0.22, "the_cell's_moment_μB": 1, "moment_on_the_guest_μB": 0.0, "highest_filled_orbital": {"eV": -0.32, "percent_on_the_guest": 0}, "lowest_empty_orbital": {"eV": -0.09, "percent_on_the_guest": 0}}, "-1": {"is_settled": false, "no_atom_moved_in_this_functional": true, "nearest_atoms_Å": {"S": [2.56, 2.56, 2.57, 2.57, 2.57, 2.57], "Mo": [3.19, 3.19]}, "guest_off_its_site_Å": 0.01, "largest_move_of_a_host_atom_Å": 0.19, "the_cell's_moment_μB": 2, "moment_on_the_guest_μB": 0.0, "highest_filled_orbital": {"eV": 0.03, "percent_on_the_guest": 0}, "lowest_empty_orbital": {"eV": 0.4, "percent_on_the_guest": 0}}, "-2": {"is_settled": false, "no_atom_moved_in_this_functional": true, "nearest_atoms_Å": {"S": [2.55, 2.55, 2.57, 2.57, 2.58, 2.58], "Mo": [3.18]}, "guest_off_its_site_Å": 0.04, "largest_move_of_a_host_atom_Å": 0.21, "the_cell's_moment_μB": 1, "moment_on_the_guest_μB": 0.0, "highest_filled_orbital": {"eV": 0.49, "percent_on_the_guest": 0}, "lowest_empty_orbital": {"eV": 0.84, "percent_on_the_guest": 0}}, "-3": {"no_atom_moved_in_this_functional": true, "nearest_atoms_Å": {"S": [2.55, 2.55, 2.55, 2.56, 2.56, 2.56]}, "guest_off_its_site_Å": 0.01, "largest_move_of_a_host_atom_Å": 0.18, "the_cell's_moment_μB": 0, "highest_filled_orbital": {"eV": 0.83, "percent_on_the_guest": 0}, "lowest_empty_orbital": {"eV": 1.12, "percent_on_the_guest": 0}}}}, "HSE06": {"moments_and_shares": "Hirshfeld's and Voronoi's, in our DFT code", "nearest_atoms_of_the_replaced_atom_Å": {"S": [2.39, 2.39, 2.39, 2.39, 2.39, 2.39]}, "by_charge": {"0": {"nearest_atoms_Å": {"S": [2.54, 2.55, 2.56, 2.57, 2.57, 2.58]}, "guest_off_its_site_Å": 0.03, "largest_move_of_a_host_atom_Å": 0.23, "the_cell's_moment_μB": 1, "moment_on_the_guest_μB": 0.01, "highest_filled_orbital": {"eV": -0.42, "percent_on_the_guest": 1}, "lowest_empty_orbital": {"eV": 0.25, "percent_on_the_guest": 2}}, "-1": {"nearest_atoms_Å": {"S": [2.55, 2.55, 2.56, 2.56, 2.56, 2.56]}, "guest_off_its_site_Å": 0.01, "largest_move_of_a_host_atom_Å": 0.2, "the_cell's_moment_μB": 2, "moment_on_the_guest_μB": 0.03, "highest_filled_orbital": {"eV": -0.04, "percent_on_the_guest": 2}, "lowest_empty_orbital": {"eV": 0.83, "percent_on_the_guest": 2}}, "-2": {"nearest_atoms_Å": {"S": [2.54, 2.54, 2.56, 2.56, 2.56, 2.56]}, "guest_off_its_site_Å": 0.03, "largest_move_of_a_host_atom_Å": 0.21, "the_cell's_moment_μB": 1, "moment_on_the_guest_μB": 0.01, "highest_filled_orbital": {"eV": 0.49, "percent_on_the_guest": 2}, "lowest_empty_orbital": {"eV": 1.36, "percent_on_the_guest": 2}}, "-3": {"nearest_atoms_Å": {"S": [2.54, 2.54, 2.55, 2.55, 2.55, 2.55]}, "guest_off_its_site_Å": 0.01, "largest_move_of_a_host_atom_Å": 0.18, "the_cell's_moment_μB": 0, "highest_filled_orbital": {"eV": 0.93, "percent_on_the_guest": 2}, "lowest_empty_orbital": {"eV": 1.43, "percent_on_the_guest": 0}}}}, "DD-RSH-CAM": {"moments_and_shares": "Hirshfeld's and Voronoi's, in our DFT code", "nearest_atoms_of_the_replaced_atom_Å": {"S": [2.39, 2.39, 2.39, 2.39, 2.39, 2.39]}, "by_charge": {"0": {"nearest_atoms_Å": {"S": [2.54, 2.55, 2.56, 2.57, 2.57, 2.58]}, "guest_off_its_site_Å": 0.03, "largest_move_of_a_host_atom_Å": 0.23, "the_cell's_moment_μB": 1, "moment_on_the_guest_μB": 0.01, "highest_filled_orbital": {"eV": -0.4, "percent_on_the_guest": 1}, "lowest_empty_orbital": {"eV": 0.29, "percent_on_the_guest": 2}}, "-1": {"nearest_atoms_Å": {"S": [2.55, 2.55, 2.56, 2.56, 2.56, 2.56]}, "guest_off_its_site_Å": 0.01, "largest_move_of_a_host_atom_Å": 0.19, "the_cell's_moment_μB": 2, "moment_on_the_guest_μB": 0.03, "highest_filled_orbital": {"eV": -0.03, "percent_on_the_guest": 2}, "lowest_empty_orbital": {"eV": 0.86, "percent_on_the_guest": 2}}, "-2": {"nearest_atoms_Å": {"S": [2.54, 2.54, 2.56, 2.56, 2.56, 2.56]}, "guest_off_its_site_Å": 0.03, "largest_move_of_a_host_atom_Å": 0.21, "the_cell's_moment_μB": 1, "moment_on_the_guest_μB": 0.01, "highest_filled_orbital": {"eV": 0.48, "percent_on_the_guest": 2}, "lowest_empty_orbital": {"eV": 1.36, "percent_on_the_guest": 2}}, "-3": {"nearest_atoms_Å": {"S": [2.54, 2.54, 2.55, 2.55, 2.55, 2.55]}, "guest_off_its_site_Å": 0.01, "largest_move_of_a_host_atom_Å": 0.18, "the_cell's_moment_μB": 0, "highest_filled_orbital": {"eV": 0.89, "percent_on_the_guest": 2}, "lowest_empty_orbital": {"eV": 1.46, "percent_on_the_guest": 0}}}}}, "structure": {"host": {"relaxed_in": "r²SCAN+rVV10", "relaxed_by": "our DFT code", "cell": {"a": 3.173, "c": 12.436}, "sites": [["Mo", "2c", "1/3", "2/3", 0.25], ["S", "4f", "1/3", "2/3", 0.6249]], "starting_structure": "a measured one from the Crystallography Open Database"}, "defect_in_r²SCAN+rVV10": {"supercell_vectors_Å": [[9.52, 0.0, 0.0], [4.76, 8.244, 0.0], [0.0, 0.0, 12.436]], "the_16_nearest_atoms_from_the_guest_by_charge_Å": {"0": [["S", -1.72, -0.98, -1.59], ["S", -1.71, -0.97, 1.62], ["S", -0.04, 2.01, -1.59], ["S", 1.73, -1.04, -1.6], ["S", -0.04, 2.0, 1.63], ["S", 1.72, -1.03, 1.63], ["Mo", 3.17, -0.07, 0.02], ["Mo", 1.49, 2.8, 0.03], ["Mo", -1.67, -2.74, 0.01], ["Mo", -3.22, -0.03, 0.03], ["Mo", 1.64, -2.79, 0.02], ["Mo", -1.63, 2.81, 0.02], ["S", 3.1, 1.8, -1.51], ["S", 3.1, 1.81, 1.56], ["S", -0.02, -3.64, -1.51], ["S", -0.02, -3.64, 1.55]], "-1, not settled": [["S", -1.72, -1.0, 1.61], ["S", -1.72, -1.0, -1.61], ["S", 1.73, -1.02, 1.6], ["S", 1.73, -1.02, -1.61], ["S", -0.01, 2.01, 1.6], ["S", -0.01, 2.01, -1.6], ["Mo", 3.19, -0.05, 0.0], ["Mo", 1.55, 2.79, 0.0], ["Mo", -3.21, -0.04, 0.0], ["Mo", -1.64, -2.76, -0.01], ["Mo", -1.57, 2.81, 0.0], ["Mo", 1.65, -2.77, 0.0], ["S", 3.15, 1.82, 1.53], ["S", 3.15, 1.82, -1.54], ["S", 0.0, -3.65, 1.53], ["S", -3.16, 1.82, 1.53]], "-2, not settled": [["S", -1.72, -1.0, 1.59], ["S", -1.72, -0.99, -1.59], ["S", 1.73, -1.04, 1.6], ["S", -0.04, 2.02, 1.6], ["S", 1.72, -1.04, -1.61], ["S", -0.04, 2.02, -1.6], ["Mo", 3.18, -0.09, 0.0], ["Mo", 1.51, 2.81, 0.0], ["Mo", -3.23, -0.04, 0.0], ["Mo", -1.66, -2.78, 0.0], ["Mo", -1.63, 2.81, 0.0], ["Mo", 1.62, -2.81, 0.0], ["S", 3.1, 1.79, 1.53], ["S", 3.1, 1.79, -1.53], ["S", -0.03, -3.67, 1.53], ["S", -0.03, -3.67, -1.54]], "-3": [["S", -1.72, -1.0, 1.59], ["S", -1.72, -1.0, -1.6], ["S", -0.01, 2.0, 1.59], ["S", 1.73, -1.01, 1.59], ["S", 1.72, -1.01, -1.6], ["S", -0.01, 2.0, -1.6], ["Mo", 3.2, -0.04, -0.01], ["Mo", 1.57, 2.79, 0.0], ["Mo", -3.22, -0.04, -0.01], ["Mo", -1.65, -2.78, 0.0], ["Mo", -1.57, 2.82, 0.0], ["Mo", 1.66, -2.78, -0.01], ["S", -3.15, 1.82, 1.53], ["S", 0.0, -3.64, 1.53], ["S", 0.0, -3.64, -1.53], ["S", -3.15, 1.82, -1.54]]}}}, "notes": {"on all the methods": ["Charges from +1 to −3 were calculated, in a supercell of 54 atoms whose images lie 9.5 Å apart. There, at one mean-value k-point, away from Γ, VASP relaxed 39 defect structures with PBEsol, and then, with r²SCAN+rVV10, the best at each charge that the defect held. A relaxation stops, often at its first step in the second functional, once it is predicted to gain under 4 meV more in the first or 8 meV in the second (16 after its first step), and that gain is counted. One that runs out of steps may have up to 50 meV left. The size correction (after Kumagai and Oba) uses a static permittivity of 5.8 to 14.8 by axis. That correction takes the crystal as uniform, and served for the search's comparisons of sites, structures and spins in PBEsol and r²SCAN+rVV10, and for relaxation energies. For the formation energies and levels it was then replaced, in each functional and supercell, by a like correction for a Gaussian charge in a stack of dielectric slabs, one for each layer, with 0.7 Å of vacuum between them and the same overall permittivities. That includes a dipole across the nearest gap between layers, whose size was matched to the far atoms' potentials. None of the tests against measurements used the slabs. Of the structures in PBEsol, 20 began from random distortions, at charges of +1, 0, −1, −2 and −3. Where PBEsol left other forms near the best there, the lowest few were relaxed in r²SCAN+rVV10 too. That stage found no clearly lower state that is counted.", "No charge more negative than −3 was calculated, though it may reach one, so a level may be missing, and the formation energy too high.", "This Na has five valence electrons fewer than the Mo that it replaces, so the defect could take electrons as far as a charge of −5, and may well have further acceptor levels.", "Only the nearest neighbours are listed, so longer bonds may be left out.", "Every value leaves out spin–orbit coupling, which in r²SCAN+rVV10 hardly changes the host's gap.", "The host was relaxed with its symmetry kept. On a coarser k-mesh that both codes took, VASP's gap with the supercell's PAW files differs from our DFT code's in HSE06 by +0.013 eV (+0.9%), and in DD-RSH-CAM by +0.011 eV (+0.7%).", "DD-RSH-CAM's share of exact exchange comes from the electronic permittivity in r²SCAN, and wasn't made self-consistent. Fitted to the screening in the random-phase approximation on r²SCAN's bands, its inverse range is 1.39 Å⁻¹.", "The search can still miss a lower structure. In 91 settled defects of a random sample, twelve further random starting structures at each charge that they held lowered the least energy at some Fermi level by over 0.1 eV in 11, in r²SCAN's first supercell. The median of those falls was 0.4 eV (17% of the gap), and the largest 1.9 eV. Counting unstable charges too, 27 of 424 states fell by over 0.1 eV. This record's values include no such further random structures.", "To scale any error here, 0.1 eV is 6.8% of this crystal's gap in HSE06. The tests and other runs of ours that the methods' notes cite mostly used earlier builds of the programs."], "on r²SCAN+rVV10": ["Aligned by the mean electrostatic potential, HSE06's valence-band top lies 0.29 eV below r²SCAN+rVV10's, and its conduction-band bottom 0.17 eV above r²SCAN+rVV10's, whose gap is 1.02 eV with the supercell's settings. Unless it is said below, a deep level stays put while those edges move, so its depth changes by that edge's shift.", "With r²SCAN+rVV10, VASP also relaxed the states that are stable or nearly so in a larger supercell, of 114 atoms whose images lie 13.8 Å apart, and corrected them likewise. That changed their energies by −0.15 eV at +1, −0.20 eV at 0, −0.27 eV at −1, −0.31 eV at −2 and −0.42 eV at −3. In that cell they and the perfect crystal were last relaxed with four k-points in place of one, which by itself changed their energies by up to 0.02 eV. But at +1 the run with four can't be used, as it didn't finish, moved the far atoms too or brought one of the defect's levels into a band. So the energy there is less sure, and takes that change from the nearest charge that has its own. The results include those changes, while the structures and the relaxation that follows a capture are the first cell's. Any other charge takes the change of the nearest one that was repeated. Counting from the valence-band top, the first cell alone gave (0/−1) at 0.30 eV; (−1/−2) at 0.84 eV; (−2/−3) at 1.34 eV. A still larger cell might move (−2/−3) and the formation energy by up to as much again, either way.", "No positive state was found to be stable in the gap (though the crossing (+1/0) lies only 0.12 eV inside the valence band).", "At a charge of −3, it has 6 S at 2.56 Å, where Mo had 6 S at 2.40 Å. At a charge of −2, with one unpaired electron and 71% of the atoms' spin on four Mo, it has 6 S at 2.55 to 2.58 Å, where Mo had 6 S at 2.40 Å. At a charge of −1, with two unpaired electrons and 83% of the atoms' spin on six Mo, it has 6 S at 2.57 Å, where Mo had 6 S at 2.40 Å. At a charge of 0, with one unpaired electron and 70% of the atoms' spin on three Mo, it has 6 S at 2.54 to 2.59 Å, where Mo had 6 S at 2.40 Å.", "At a charge of −2 the defect can capture a hole from the valence-band top, which frees 0.80 eV. The atoms then move, by 0.8 amu^½ Å in mass-weighted distance, and give 0.05 eV to phonons, so the emission peaks at 0.76 eV. They relax too little within the cell for the phonons' energy to be told from noise, but by a classical estimate the band is 0.12 eV wide at half its height at 300 K. As it came, that energy is 33 meV, for a Huang–Rhys factor of 1.5, which is only for information. The two states' parabolas cross 3.0 eV up, which is the classical barrier to capture without light. Any error in HSE06's gap passes into these energies. With so little relaxation the barrier can't be told from noise either. In our tests of an earlier version of this method in GaN, emission peaks were 0.15 to 0.9 eV too low, or 4 to 26% of its gap.", "Each layer's mean position in its plane was held, since in a supercell one defect can make whole layers slide, as it couldn't in a large crystal. The spin isn't settled, since in the first supercell, with no unpaired electrons the charge of −1 lies only about 0.07 eV higher than with two; and with three unpaired electrons the charge of −2 lies only about 0.10 eV higher than with one. That near the conduction-band bottom, and at so high a charge, (−2/−3) may not lie in the gap at all, given the error of the correction for the cell's size. No sure result came of the search for a distortion that traps a hole at a charge of −3, so a lower state at a charge of −2 may have been missed.", "These numbers aren't settled, and are only for information. With the Fermi level at the valence-band top, the formation energy came out at 4.84 eV at a charge of +1.", "The chemical potentials rest on energies at 0 K in r²SCAN+rVV10, by our DFT code, of the elements, the host and any competing phases, each relaxed within its symmetry and searched for lower magnetic states in small cells. Those phases were picked from lists of known and predicted crystals by earlier calculations and learned potentials' estimates, so one may have been missed. Unmeasured cells that seem to be only the host with a little of the guest weren't counted.", "The formation energy depends only on the difference between the two chemical potentials, and other pairs may give the same."], "on HSE06": ["Our DFT code then relaxed the perfect cell and seven of the defect's structures in HSE06, on the same lattice but without dispersion forces. The perfect cell's atoms moved by up to 0.02 Å, which gained 0.14 eV, and the defect's structures were given the same moves beforehand. The valence-band top and the gap of 1.35 eV are HSE06's by our DFT code for the crystal's own cell, whose atoms were relaxed likewise, but on a k-mesh and with its symmetry kept. That narrowed the gap by 0.13 eV.", "At each structure's end our DFT code searched for a lower electronic state, with the net spin free. The atoms were held in that search, so it can miss a state that is lower only once they have moved. At a charge of −3 the state that counts is that search's, with opposed moments and no net spin, and lies 0.04 eV below the state with no net spin from which the search began, which is part of its gain on relaxing.", "With r²SCAN+rVV10, VASP also relaxed the states that are stable or nearly so in a larger supercell, of 114 atoms whose images lie 13.8 Å apart, and corrected them likewise. That changed their energies by −0.15 eV at +1, −0.20 eV at 0, −0.27 eV at −1, −0.31 eV at −2 and −0.42 eV at −3. In that cell they and the perfect crystal were last relaxed with four k-points in place of one, which by itself changed their energies by up to 0.02 eV. But at +1 the run with four can't be used, as it didn't finish, moved the far atoms too or brought one of the defect's levels into a band. So the energy there is less sure, and takes that change from the nearest charge that has its own. HSE06 wasn't run in that cell, and its energies at those charges are given the same changes. A still larger cell might move a level by up to as much again, either way. Any other charge takes the change of the nearest one that was repeated.", "As the Fermi level rises through the gap, the defect's charge goes from 0 to −1, then −2, then −3. (0/−1) lies 0.06 eV above the valence-band top and 1.29 eV below the conduction-band bottom. (−1/−2) lies 0.65 eV above the valence-band top and 0.70 eV below the conduction-band bottom. (−2/−3) lies 1.08 eV above the valence-band top and 0.27 eV below the conduction-band bottom. No positive state was found to be stable in the gap (though the crossing (+1/0) lies only 0.33 eV inside the valence band).", "Counting from the valence-band top, the study from r²SCAN+rVV10's energies, in HSE06's gap of 1.48 eV on r²SCAN's structure, has (0/−1) at 0.23 eV; (−1/−2) at 0.80 eV; (−2/−3) at 1.22 eV.", "At a charge of −3, it has 6 S at 2.55 Å, where Mo had 6 S at 2.39 Å. At a charge of −2, with one unpaired electron and 76% of the atoms' spin on five Mo, it has 6 S at 2.55 Å, where Mo had 6 S at 2.39 Å. At a charge of −1, with two unpaired electrons and 77% of the atoms' spin on six Mo, it has 6 S at 2.56 Å, where Mo had 6 S at 2.39 Å. At a charge of 0, with one unpaired electron and 66% of the atoms' spin on three Mo, it has 6 S at 2.54 to 2.58 Å, where Mo had 6 S at 2.39 Å.", "The defect's own relaxation in HSE06 gained 0.02 eV at +1, 0.02 eV at 0, 0.01 eV at −1, 0.01 eV at −2 and 0.04 eV at −3.", "At a charge of −1 the defect can capture an electron from the conduction-band bottom, which frees 0.70 eV. The atoms then move, by 0.6 amu^½ Å in mass-weighted distance, and give 0.02 eV to phonons, so the emission peaks at 0.68 eV. They relax too little within the cell for the phonons' energy to be told from noise, but by a classical estimate the band is 0.08 eV wide at half its height at 300 K. As it came, that energy is 37 meV, for a Huang–Rhys factor of 0.6, which is only for information. The two states' parabolas cross 5.1 eV up, which is the classical barrier to capture without light. Any error in HSE06's gap passes into these energies. With so little relaxation the barrier can't be told from noise either. This hybrid's light, as it's calculated here, wasn't checked against measurement.", "Each layer's mean position in its plane was held, since in a supercell one defect can make whole layers slide, as it couldn't in a large crystal. That near the conduction-band bottom, and at so high a charge, (−2/−3) may not lie in the gap at all, given the error of the correction for the cell's size. No sure result came of the search for a distortion that traps a hole at a charge of −3, so a lower state at a charge of −2 may have been missed."], "on DD-RSH-CAM": ["Our DFT code then relaxed the perfect cell and seven of the defect's structures in DD-RSH-CAM, on the same lattice but without dispersion forces. The perfect cell's atoms moved by up to 0.02 Å, which gained 0.15 eV, and the defect's structures were given the same moves beforehand. The valence-band top and the gap of 1.38 eV are DD-RSH-CAM's by our DFT code for the crystal's own cell, whose atoms were relaxed likewise, but on a k-mesh and with its symmetry kept. That narrowed the gap by 0.11 eV. DD-RSH-CAM's share of exact exchange falls from 100% at short range to 8% at long range, which is the inverse of the crystal's electronic permittivity, and is half way between at 0.3 Å. Where a band edge is made of d levels whose shell isn't full, DD-RSH-CAM's gap can be far too wide: by 1 to 3 eV in the monoxides from MnO to NiO (Liu et al., 2020, J. Phys.: Condens. Matter 32, 015502). In our tests it is 0.7 eV too wide in TiO₂, whose shell is empty, and in LiCoO₂, whose cobalt has no moment, it is 6.5 eV where HSE06 gives 4.2.", "At each structure's end our DFT code searched for a lower electronic state, with the net spin free. The atoms were held in that search, so it can miss a state that is lower only once they have moved. At a charge of −3 the state that counts is that search's, with opposed moments and no net spin, and lies 0.04 eV below the state with no net spin from which the search began, which is part of its gain on relaxing.", "With r²SCAN+rVV10, VASP also relaxed the states that are stable or nearly so in a larger supercell, of 114 atoms whose images lie 13.8 Å apart, and corrected them likewise. That changed their energies by −0.15 eV at +1, −0.20 eV at 0, −0.27 eV at −1, −0.31 eV at −2 and −0.42 eV at −3. In that cell they and the perfect crystal were last relaxed with four k-points in place of one, which by itself changed their energies by up to 0.02 eV. But at +1 the run with four can't be used, as it didn't finish, moved the far atoms too or brought one of the defect's levels into a band. So the energy there is less sure, and takes that change from the nearest charge that has its own. DD-RSH-CAM wasn't run in that cell, and its energies at those charges are given the same changes. A still larger cell might move a level by up to as much again, either way. Any other charge takes the change of the nearest one that was repeated.", "As the Fermi level rises through the gap, the defect's charge goes from 0 to −1, then −2, then −3. (0/−1) lies 0.08 eV above the valence-band top and 1.29 eV below the conduction-band bottom. (−1/−2) lies 0.68 eV above the valence-band top and 0.70 eV below the conduction-band bottom. (−2/−3) lies 1.10 eV above the valence-band top and 0.28 eV below the conduction-band bottom. No positive state was found to be stable in the gap (though the crossing (+1/0) lies only 0.28 eV inside the valence band).", "Counting from the valence-band top, the study from r²SCAN+rVV10's energies, in HSE06's gap of 1.5 eV, has (0/−1) at 0.23 eV; (−1/−2) at 0.80 eV; (−2/−3) at 1.22 eV. That puts (0/−1) 1.25 eV, (−1/−2) 0.67 eV and (−2/−3) 0.26 eV below HSE06's conduction-band bottom.", "At a charge of −3, it has 6 S at 2.54 Å, where Mo had 6 S at 2.39 Å. At a charge of −2, with one unpaired electron and 76% of the atoms' spin on five Mo, it has 6 S at 2.55 Å, where Mo had 6 S at 2.39 Å. At a charge of −1, with two unpaired electrons and 70% of the atoms' spin on five Mo, it has 6 S at 2.56 Å, where Mo had 6 S at 2.39 Å. At a charge of 0, with one unpaired electron and 55% of the atoms' spin on two Mo, it has 6 S at 2.54 to 2.58 Å, where Mo had 6 S at 2.39 Å.", "The defect's own relaxation in DD-RSH-CAM gained 0.01 eV at +1, 0.01 eV at 0, 0.01 eV at −1, 0.01 eV at −2 and 0.04 eV at −3.", "At a charge of −1 the defect can capture an electron from the conduction-band bottom, which frees 0.70 eV. The atoms then move, by 0.6 amu^½ Å in mass-weighted distance, and give 0.02 eV to phonons, so the emission peaks at 0.68 eV. They relax too little within the cell for the phonons' energy to be told from noise, but by a classical estimate the band is 0.08 eV wide at half its height at 300 K. As it came, that energy is 36 meV, for a Huang–Rhys factor of 0.7, which is only for information. The two states' parabolas cross 4.8 eV up, which is the classical barrier to capture without light. Any error in DD-RSH-CAM's gap passes into these energies. With so little relaxation the barrier can't be told from noise either. This hybrid's light, as it's calculated here, wasn't checked against measurement.", "Each layer's mean position in its plane was held, since in a supercell one defect can make whole layers slide, as it couldn't in a large crystal. That near the conduction-band bottom, and at so high a charge, (−2/−3) may not lie in the gap at all, given the error of the correction for the cell's size. No sure result came of the search for a distortion that traps a hole at a charge of −3, so a lower state at a charge of −2 may have been missed."]}, "run_times": ["HSE06 single point, with a search for lower states, in our DFT code (54 atoms): 11 s on one H200.", "HSE06 relaxation, with a search for lower states, in our DFT code, 5 runs (54 atoms): 10 to 35 s each on one H200.", "HSE06 band edges of the host in our DFT code (6 atoms): 6 s on 16 vCPUs (AMD EPYC).", "HSE06 relaxation of the host's own cell in our DFT code (6 atoms): 13 s on 8 vCPUs (AMD EPYC).", "HSE06 band edges of the host in our DFT code (6 atoms): 16 s on 8 vCPUs (Intel Xeon).", "HSE06 relaxation, with a search for lower states, in our DFT code, 3 runs (54 atoms): 452 to 781 s each on 8 vCPUs (Intel Xeon).", "DD-RSH-CAM single point, with a search for lower states, in our DFT code (54 atoms): 20 s on one H200.", "DD-RSH-CAM relaxation, with a search for lower states, in our DFT code, 3 runs (54 atoms): 12 to 36 s each on one H200.", "DD-RSH-CAM band edges of the host in our DFT code (6 atoms): 6 s on 16 vCPUs (AMD EPYC).", "DD-RSH-CAM relaxation of the host's own cell in our DFT code (6 atoms): 11 s on 8 vCPUs (AMD EPYC).", "DD-RSH-CAM band edges of the host in our DFT code (6 atoms): 17 s on 8 vCPUs (Intel Xeon).", "DD-RSH-CAM relaxation, with a search for lower states, in our DFT code, 5 runs (54 atoms): 387 to 985 s each on 8 vCPUs (AMD EPYC).", "HSE06 single point, with a search for lower states, in our DFT code (54 atoms): 18 s on one H100.", "DD-RSH-CAM single point, with a search for lower states, in our DFT code (54 atoms): 23 s on one H100.", "HSE06 single point of a reference in our DFT code, 2 runs (1 atoms): 11 to 14 s each on 8 vCPUs (AMD EPYC).", "r²SCAN+rVV10 single point, with a search for lower states, in our DFT code, 5 runs (54 atoms): 142 to 464 s each on 8 vCPUs (AMD EPYC, Intel Xeon).", "r²SCAN+rVV10 single point of a reference in our DFT code, 2 runs (1 atoms): 4 to 5 s each on 8 vCPUs (AMD EPYC, Intel Xeon).", "G₀W₀ of the host in our DFT code (6 atoms): 5 s on 32 vCPUs (AMD EPYC).", "G₀W₀ of a doped supercell in our DFT code (54 atoms): 108 s on 16 vCPUs (Intel Xeon)."]}